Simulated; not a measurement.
{"conductor": "Ru (hcp)", "boundary": "(10-13)[1-210] symmetric tilt boundary", "disorientation_deg": 62, "guest": "Zn", "series": ["The resistance that guests add to the (10-13)[1-210] symmetric tilt boundary of Ru (hcp)", "The resistance that Zn adds to conductors' grain boundaries"], "method": "Landauer transmission at zero bias between two semi-infinite perfect crystals, from plane-wave PAW DFT in our DFT code, in r²SCAN, PBEsol and LAK (the meta-GGA of Lebeda, Aschebrock and Kümmel), all on one structure. The junction's potential comes from a slab of 78 atoms, with about 15 Å or more of each crystal, k-points that span 38 Å or more, a Gaussian smearing of 0.1 eV and no search for lower electronic states. Each crystal's potential comes from a bulk run of its own. The plane waves fade out smoothly around 450 eV in r²SCAN, 360 eV in PBEsol and 570 eV in LAK. The conductance per area, G, is averaged over the electrons' energies at 300 K, with the atoms at rest, and is summed over 896 inequivalent k-points in r²SCAN, which the program refined. With G₁ and G₂ the perfect crystals' ballistic conductances, the specific resistance is 1/G − (1/G₁ + 1/G₂)/2, a formula that takes the arriving electrons' directions to be randomised. 1 fΩ m² is 10⁻¹⁵ Ω m². Those sizes and methods are of the cell with 4.5 guests per nm². The clean boundary has the same cutoffs, in its own repeat.", "structure_found_by": "The clean boundary is flat, ordered and at 0 K. 1,768 trials on interatomic potentials, ranked by the learned potential PET-MAD, proposed its forms. r²SCAN relaxed the best in a periodic bicrystal, whose boundaries are about 13 Å apart, and this is the lowest that ended soundly, or the simplest that ties with it. It was then set between two perfect crystals at r²SCAN's lattice, which were held at the offset of that bicrystal's grains, and r²SCAN relaxed the 18 Å between them again, in a slab with about 7 Å or more of each. At 1.5 guests per nm², a learned potential proposed the guest's sites, r²SCAN relaxed 6 of them, and the lowest sound one was taken. Each denser cell starts from that site in a smaller repeat, with no new search, so it needn't be the lowest form at its coverage, and whether it would form wasn't calculated. Every cell was relaxed as a bicrystal with guests at one of its two boundaries, whose grains could part and slide, and then between perfect crystals as the clean one was. The guests are an ordered array, and not a random one. The dilute guest had no moment over 0.1 μB, so no cell has spin.", "tests": "On 15 ordered grain boundaries in 11 conductors, 25 Å of each crystal in the slab changed the resistance by at most 0.5%. Relaxing a region about 10 Å thicker around each of those boundaries changed its resistance by at most 2%. As a second code, SIESTA with TBtrans repeated 200 of our smaller ordered boundaries in PBEsol, on the same structures and by the same formula. Of those, 95 had a guest, and 183 were drawn at random. It gave no result on 2 more. Our DFT code's whole resistance differed from SIESTA's by a median 1.3%, and by at most 20%. In seven null tests, in which the guest was the host's own atom in a shaken supercell, the resistance came within 1.5% of the clean boundary's, and our margin for a real change is twice that. Without the refined run, what the guests add in the main method moved by a median 0.2% of the clean boundary's resistance, and by at most 3%, in 51 cells of 19 cases. A null test at copper's coherent twin was then 3.6% off, so without that run the margin is 7% at a boundary that reflects under a tenth.", "lab_check": "We found no usable measurement of what a known amount of an impurity adds to a boundary's resistance. On elemental metals' clean boundaries this method missed its lab check, as in earlier studies, since real polycrystals resisted up to several times as much.", "the_dilute_site": {"about": "In r²SCAN, PBEsol and RPBE, on r²SCAN's structures, scaled to each method's lattice, at a fixed length and at 0 K. A negative energy favours the boundary over the guest's lowest site in the bulk. In 20 tests, twice the area moved such an energy by about 0.04 eV on average (3 to 6% of the mean size), and by 0.2 eV at most. The lab check above isn't of these energies.", "sort": "in place of Ru", "distance_from_the_boundary's_plane_A": 1.23}, "by_coverage": [{"guests_per_nm2": 1.5, "guests'_spacing_along_their_rows_and_between_those_A": [8.1, 8.2], "doubts": ["Some of these results are doubtful; see the notes after them."], "results": {"r²SCAN": {"specific_resistance_fOhm_m2": 0.397, "conductance_per_fOhm_m2": 1.037, "perfect_crystal's_ballistic_conductance_per_fOhm_m2": 1.76, "percent_of_channels_reflected": 41.2, "program's_estimate_of_the_k_sum's_error_in_the_conductance_percent": 0.9}, "PBEsol": {"specific_resistance_fOhm_m2": 0.399, "conductance_per_fOhm_m2": 1.031, "perfect_crystal's_ballistic_conductance_per_fOhm_m2": 1.75, "percent_of_channels_reflected": 41.2, "program's_estimate_of_the_k_sum's_error_in_the_conductance_percent": 0.9}, "LAK": {"specific_resistance_fOhm_m2": 0.398, "conductance_per_fOhm_m2": 1.04, "perfect_crystal's_ballistic_conductance_per_fOhm_m2": 1.77, "percent_of_channels_reflected": 41.4, "program's_estimate_of_the_k_sum's_error_in_the_conductance_percent": 0.9}}, "clean_boundary's_specific_resistance_fOhm_m2": {"r²SCAN": 0.319, "PBEsol": 0.32, "LAK": 0.319}, "added_resistance_fOhm_m2": {"r²SCAN": 0.079, "PBEsol": 0.079, "LAK": 0.079}, "added_as_percent_of_the_clean": {"r²SCAN": 25, "PBEsol": 25, "LAK": 25}, "agreement": "All 3 methods with a value have it raise the resistance, by 25%.", "in_r²SCAN": {"guest's_neighbours_within_1.25_times_its_shortest_bonds_A": {"Ru": [2.52, 2.6, 2.64, 2.64, 2.67, 2.67, 2.75, 2.75, 2.75, 2.75, 2.75]}, "widening_over_the_clean_boundary_A": 0.0, "grains'_slide_from_the_start_A": 0.01, "largest_change_in_a_distance_under_3.5_A_from_the_start_A": 0.01, "guest's_Bader_charge_e": 0.28}, "notes_on_the_results": {"doubts": ["In r²SCAN and PBEsol and LAK this cell or the clean one lacks the second, refined self-consistent run, so their difference is less sure.", "In the transmission's longer slab r²SCAN leaves a force of 0.16 eV/Å on a relaxed atom."]}}, {"guests_per_nm2": 2.25, "guests'_spacing_along_their_rows_and_between_those_A": [5.4, 8.2], "doubts": ["Some of these results are doubtful; see the notes after them."], "results": {"r²SCAN": {"specific_resistance_fOhm_m2": 0.459, "conductance_per_fOhm_m2": 0.973, "perfect_crystal's_ballistic_conductance_per_fOhm_m2": 1.76, "percent_of_channels_reflected": 44.6, "program's_estimate_of_the_k_sum's_error_in_the_conductance_percent": 1.0}, "PBEsol": {"specific_resistance_fOhm_m2": 0.459, "conductance_per_fOhm_m2": 0.9694, "perfect_crystal's_ballistic_conductance_per_fOhm_m2": 1.75, "percent_of_channels_reflected": 44.5, "program's_estimate_of_the_k_sum's_error_in_the_conductance_percent": 1.0}, "LAK": {"specific_resistance_fOhm_m2": 0.46, "conductance_per_fOhm_m2": 0.9736, "perfect_crystal's_ballistic_conductance_per_fOhm_m2": 1.76, "percent_of_channels_reflected": 44.8, "program's_estimate_of_the_k_sum's_error_in_the_conductance_percent": 1.0}}, "clean_boundary's_specific_resistance_fOhm_m2": {"r²SCAN": 0.319, "PBEsol": 0.32, "LAK": 0.319}, "added_resistance_fOhm_m2": {"r²SCAN": 0.14, "PBEsol": 0.139, "LAK": 0.141}, "added_as_percent_of_the_clean": {"r²SCAN": 44, "PBEsol": 44, "LAK": 44}, "agreement": "All 3 methods with a value have it raise the resistance, by 44%.", "in_r²SCAN": {"guest's_neighbours_within_1.25_times_its_shortest_bonds_A": {"Ru": [2.51, 2.61, 2.64, 2.65, 2.67, 2.67, 2.7, 2.71, 2.74, 2.77, 2.77]}, "widening_over_the_clean_boundary_A": 0.0, "grains'_slide_from_the_start_A": 0.02, "largest_change_in_a_distance_under_3.5_A_from_the_start_A": 0.09, "guest's_Bader_charge_e": 0.3}, "notes_on_the_results": {"doubts": ["In r²SCAN and PBEsol and LAK this cell or the clean one lacks the second, refined self-consistent run, so their difference is less sure.", "In the transmission's longer slab r²SCAN leaves a force of 0.16 eV/Å on a relaxed atom."]}}, {"guests_per_nm2": 4.5, "guests'_spacing_along_their_rows_and_between_those_A": [2.7, 8.2], "doubts": ["Some of these results are doubtful; see the notes after them."], "results": {"r²SCAN": {"specific_resistance_fOhm_m2": 0.562, "conductance_per_fOhm_m2": 0.8846, "perfect_crystal's_ballistic_conductance_per_fOhm_m2": 1.76, "percent_of_channels_reflected": 49.7, "program's_estimate_of_the_k_sum's_error_in_the_conductance_percent": 0.9}, "PBEsol": {"specific_resistance_fOhm_m2": 0.563, "conductance_per_fOhm_m2": 0.882, "perfect_crystal's_ballistic_conductance_per_fOhm_m2": 1.75, "percent_of_channels_reflected": 49.6, "program's_estimate_of_the_k_sum's_error_in_the_conductance_percent": 0.8}, "LAK": {"specific_resistance_fOhm_m2": 0.566, "conductance_per_fOhm_m2": 0.884, "perfect_crystal's_ballistic_conductance_per_fOhm_m2": 1.77, "percent_of_channels_reflected": 50.0, "program's_estimate_of_the_k_sum's_error_in_the_conductance_percent": 0.8}}, "clean_boundary's_specific_resistance_fOhm_m2": {"r²SCAN": 0.319, "PBEsol": 0.32, "LAK": 0.319}, "added_resistance_fOhm_m2": {"r²SCAN": 0.244, "PBEsol": 0.243, "LAK": 0.247}, "added_as_percent_of_the_clean": {"r²SCAN": 77, "PBEsol": 76, "LAK": 78}, "agreement": "All 3 methods with a value have it raise the resistance, by 76% to 78%.", "in_r²SCAN": {"guest's_neighbours_within_1.25_times_its_shortest_bonds_A": {"Ru": [2.51, 2.58, 2.65, 2.65, 2.69, 2.69, 2.73, 2.73, 2.74], "Zn": [2.7, 2.7]}, "widening_over_the_clean_boundary_A": -0.02, "grains'_slide_from_the_start_A": 0.05, "largest_change_in_a_distance_under_3.5_A_from_the_start_A": 0.06, "guest's_Bader_charge_e": 0.27}, "notes_on_the_results": {"doubts": ["In r²SCAN and PBEsol and LAK this cell or the clean one lacks the second, refined self-consistent run, so their difference is less sure.", "In the transmission's longer slab r²SCAN leaves a force of 0.15 eV/Å on a relaxed atom."]}}], "the_boundary": {"about": "In r²SCAN, for the clean boundary in the periodic bicrystal. A bond joins atoms within 3.24 Å. An atom is disturbed if its neighbours lie, as a root mean square, over a tenth of the shortest bond from their places in either grain.", "lattice_constants_A": [2.704, 2.704, 4.262], "energy_J_m2": 0.772, "excess_volume_A3_per_A2": 0.11, "repeat's_area_A2": 22.2, "the_boundary's_plane_is": "a mirror", "disturbed_atoms_per_nm2": 18.0, "net_bonds_missing_per_nm2": 4.5, "shortest_distances_A": {"bicrystal": {"Ru–Ru": 2.51}, "bulk": {"Ru–Ru": 2.64}}}, "structure_at_4.5_guests_per_nm2": {"guest's_place_among_the_atoms_between_counted_from_0": 13, "repeat_in_the_plane_A": [[2.7041, 0.0, 0.0], [-1.3521, 8.2173, 0.0]], "lower_crystal": {"fills_the_heights_below_A": 4.314, "vectors_A": [[-2.7041, 0.0, 0.0], [1.3521, -8.2173, 0.0], [-1.3521, 2.0022, 1.2147]], "atoms_A": [["Ru", 0.676, 3.33, 5.022], ["Ru", 2.028, 2.892, 7.249]]}, "atoms_between_A": [["Ru", 0.676, 7.089, 4.826], ["Ru", 0.676, 3.313, 5.035], ["Ru", 0.676, 0.872, 6.044], ["Ru", -0.676, 5.321, 6.24], ["Ru", 2.028, 2.893, 7.256], ["Ru", 0.676, 7.328, 7.442], ["Ru", 0.676, 4.885, 8.469], ["Ru", 0.676, 1.108, 8.659], ["Ru", -0.676, 6.897, 9.657], ["Ru", 2.028, 3.14, 9.914], ["Ru", 2.028, 0.698, 10.821], ["Ru", 0.676, 5.07, 11.123], ["Ru", 0.676, 2.679, 12.151], ["Zn", -0.676, 7.067, 12.234], ["Ru", -0.676, 4.624, 13.481], ["Ru", 2.028, 0.86, 13.483], ["Ru", -0.676, 7.085, 14.745], ["Ru", 0.676, 2.657, 14.779], ["Ru", 0.676, 5.067, 15.777], ["Ru", 2.028, 0.622, 16.076], ["Ru", 2.028, 3.058, 17.034], ["Ru", -0.676, 6.823, 17.29], ["Ru", 0.676, 1.064, 18.273], ["Ru", 0.676, 4.828, 18.463], ["Ru", 0.676, 7.278, 19.495], ["Ru", 2.028, 2.839, 19.693], ["Ru", -0.676, 5.274, 20.699], ["Ru", 0.676, 0.838, 20.913], ["Ru", 0.676, 3.272, 21.915], ["Ru", 0.676, 7.041, 22.111]], "upper_crystal": {"fills_the_heights_above_A": 22.625, "vectors_A": [[2.7041, 0.0, 0.0], [-1.3521, 8.2173, 0.0], [1.3521, -2.0022, 1.2147]], "atoms_A": [["Ru", 0.676, 4.842, 18.474], ["Ru", -0.676, 5.28, 20.701]]}}, "run_times": ["r²SCAN relaxation between two leads, in our DFT code (54 atoms): 9 s on one H200.", "r²SCAN relaxation of a bicrystal and its third vector, in our DFT code, 4 runs (88 to 132 atoms): 27 to 184 s each on 32 vCPUs (AMD EPYC, AMD EPYC 9755).", "r²SCAN relaxation between two leads, in our DFT code, 3 runs (54 to 162 atoms): 88 to 1,934 s each on 32 vCPUs (AMD EPYC 9755, Intel Xeon).", "r²SCAN transmission in our DFT code (234 atoms): 247 s on one H100.", "PBEsol transmission in our DFT code, 2 runs (78 to 234 atoms): 48 to 210 s each on one H100.", "LAK transmission in our DFT code (234 atoms): 298 s on one H100.", "r²SCAN transmission in our DFT code, 3 runs (78 to 156 atoms): 558 to 3,350 s each on 32 vCPUs (Intel Xeon).", "LAK transmission in our DFT code, 3 runs (78 to 156 atoms): 797 to 2,605 s each on 32 vCPUs (AMD EPYC 9755).", "PBEsol transmission in our DFT code, 2 runs (78 to 156 atoms): 769 to 1,384 s each on 32 vCPUs (AMD EPYC, Intel Xeon).", "r²SCAN relaxation of a bicrystal and its third vector, in our DFT code, 2 runs (44 atoms): 54 to 104 s each on 16 vCPUs (AMD EPYC 9755, Intel Xeon)."]}